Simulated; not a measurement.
{"formula": "Cs2SrPbBr6", "space_group": "P4/mmm", "property": "Bader charges", "method": {"name": "r²SCAN+rVV10, with Bader's analysis of the density", "program": "our DFT code", "known_error": "In our tests on over 100 crystals, our DFT code's and VASP's mean charges of an element differed by 0.01 e in the median, and by about 0.3 e at most, in perchlorates, where our DFT code's match a calculation with all the electrons."}, "notes": ["Sites are numbered by element in the order of the structure's list, and are given only where an element's atoms differ by 0.05 e or more.", "A Bader charge is not an oxidation state: in a salt it's usually smaller, and in an alloy it also counts how the atoms share the space.", "Our own script averages the atoms' charges, and gives any maximum of the density on a bond between two like atoms of a non-metal or metalloid to those atoms.", "The values leave out spin–orbit coupling.", "The remaining notes are on the crystal's structure and ground state.", "Without spin–orbit coupling, the gap in r²SCAN+rVV10 of a halide of Tl or Pb is typically about 10% too narrow.", "With spin–orbit coupling a gap in r²SCAN+rVV10 is usually too narrow, so it needn't be nearer the real one than the gap without."], "structure": {"cell": {"a": 5.896, "c": 11.818}, "sites": [["Cs", "2g", 0, 0, 0.2527], ["Sr", "1c", 0.5, 0.5, 0], ["Pb", "1d", 0.5, 0.5, 0.5], ["Br", "2e", 0, 0.5, 0.5], ["Br", "2f", 0, 0.5, 0], ["Br", "2h", 0.5, 0.5, 0.2505]], "relaxed_in": "r²SCAN+rVV10", "starting_structure": "a calculated one from the Alexandria database"}, "values": {"mean_charges_e": {"Cs": 0.89, "Sr": 1.57, "Pb": 1.2, "Br": -0.76}, "charges_of_unlike_sites_e": {"Br1": -0.69, "Br2": -0.82, "Br3": -0.76}, "mean_basin_volumes_Å3": {"Cs": 45.6, "Sr": 18.3, "Pb": 23.7, "Br": 45.2}}, "ground_state": {"method": "r²SCAN+rVV10", "program": "our DFT code", "energy_above_hull_meV_per_atom": 43, "magnetic_order": "none"}, "run_times": {"this_property": ["Our DFT code, r²SCAN+rVV10 single point with Bader charges (10 atoms, 100 k-points): 30 s on 4 vCPUs (Intel Xeon)."]}}